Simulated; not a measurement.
{"film": "TiSi", "face": "TiSi(210)", "precursor": "TiCl4", "co_reactants": ["SiH4"], "about": "A calculated cycle of thermal atomic layer deposition (ALD), in growth on one face of the film itself, so it says nothing of nucleation on another material. Its values are calculated, and use a measurement only where they say so. The precursor and the process may never have been tried, and volatility wasn't calculated. * marks an adsorbed species, (g) a gas and (s) a solid. Formulas show which atoms are joined, and no multiple bonds.", "caveat": "In rev-vdW-DF2's tests of this slab with Cl, CO and an adatom, a finer k-mesh than the energies' moved an energy of adsorption by up to 0.005 eV (0.3%), a wider cell (where the site was the same) by 0.006 eV (0.4%), and more held layers by 0.03 eV (1.6%), where the percentages are of those energies' mean size.", "series": ["Thermal ALD on TiSi(210) with SiH4, in which the metal's precursor changes", "Thermal ALD on TiSi(210) from TiCl4, in which the co-reactant changes", "Thermal ALD from TiCl4 and SiH4, in which the film or its face changes"], "conditions": "TiCl4 at 10 Pa for 2 s, then SiH4 at 100 Pa for 10 s, each followed by 5 s in vacuum.", "method": {"slab": "The slab was cut from the crystal at rev-vdW-DF2's lattice (a = 6.520, b = 3.632, c = 4.994 Å), and is 8.2 Å thick, with its lowest 56% of atoms held and Si outermost. In rev-vdW-DF2 it had the lowest surface energy of 38 endings of 9 low-index faces that aren't polar, each in its smallest cell, at chemical potentials midway between those of the film's equilibria with its two neighbouring solids.", "dft": "Plane-wave PAW DFT in our DFT code. Each adsorbed fragment and each step was calculated alone on a slab about 11 to 14 Å wide. Learned potentials proposed poses and paths, and rev-vdW-DF2 gave the structures and the adsorbates' harmonic vibrations. r²SCAN+rVV10, optB88-vdW and RPBE are single points on those. optB88-vdW is close kin to rev-vdW-DF2, so their agreement shows little. RPBE has no dispersion, and can leave a molecule unbound on those structures, which acts as a false barrier to its landing, so its kinetics means little for bulky precursors.", "network": "The steps were listed by rule: the loss of each ligand, the scissions of small fragments, chosen transfers of H and of ligands, and the ways to volatile products. A step outside that list may be faster. A metal complex or silane that any of our cycles doses is taken only in the pose in which it lands, even where a step makes it on the face. Some have a form that is lower by 0.2 to about 2 eV, so such a step can be far too slow.", "rates": "Harmonic transition-state theory, on the adsorbates' own modes less a saddle's lowest, with those under 50 cm⁻¹ raised to that, and ideal gases with their full entropy. There's no tunnelling, and equivalent paths count once. Diffusion and a molecule's landing in its adsorbed state are assumed to have no barrier. An atom joins or leaves a solid, with no barrier, as a bare adatom. On a flat face a lone one usually lies well above the solid, so the last ligand may leave more easily at a real step or island. A metal atom can also do so with one of the face's O, as at a kink, and in a further run with one halogen. Either can give etching, which may or may not be real. Where DFT's layers of a compound film's own elements, or of Al or Zn, gather into islands, atoms also pass straight between those and the solids, which can speed etching as well as growth, though a step's values are a lone adatom's. Other atoms first have to leave theirs.", "simulation": "Our own mean-field rate equations, with 15 sites a nm² and nothing fitted to measurements, ran from the clean face for up to 100 cycles. Residues can go on building up for thousands, so even a growth that isn't marked as still changing may later fall, or stop. By-products never return, one with a metal, Si or B but no C or H leaves no faster than its vapour pressure in that functional allows (where it isn't also a reactant, and the calculated solids and 100 Pa of O2 can make it up; RPBE's is often many powers of ten above the others', and can give false etching), and the face keeps its structure. In a cycle, residues stay on top and block the face, and a solid that their chemical potentials favour is only noted. The precursor was also run by itself, on the steps that all its cycles on this face share, and once more with its metal's carbides, nitrides, oxides and phosphides free to grow and one atomic layer of the film within reach. Any carbon of its own can also become graphite, with no barrier, in a third such run, and in no other. In those three its own O, and its N except on a nitride, are crowded as its other fragments are. No other solid has a surface of its own, so the model can miss the growth of an oxide that ends a real window. The cycles ended sooner only where they repeated exactly, or were very slow to integrate. Any others are marked as still changing if their deposit varied by over 5% plus 0.005 atoms a nm² in the last 30, unless they swing. A swing's mean can depend on the time steps. The metal and each calculated compound of the film's two elements can grow, with no barrier to nucleation or to mixing, though a bare metal atom reaches a compound only through its pure solid, and one atomic layer of the earlier film can react in each cycle, or in the whole of a reactant's run by itself. Many windows rest on that depth. Si or B that nothing takes up stays adsorbed, so its dose limits itself by assumption. Bare foreign adatoms that are under 1e-20 a site name no solid, unless the face also holds islands of them, or bare carbon chains.", "crowding": "A fragment's binding weakens as in DFT's layers of it, or of one with the same two or more atoms other than H, and steeply beyond the densest, which a small cell can make too sharp for a large ligand. Any other, and NH3, is raised by the layer's spreading pressure times its van der Waals footprint, and if it's volatile by at most its binding. Any attraction in DFT's layers is left out, unless single atoms gather into islands. A gas with a calculated vapour pressure counts as volatile above 1e-4 Pa, a sharp switch that can itself start or stop the growth. Only this cycle's own layers lend their curves, so another cycle on this face may crowd the same fragment differently. A molecule that may lie on top of the layer takes almost no room, so one that evaporates slowly can pile up past a layer. A metal complex's saddle is raised as its reactants are, and any other by the mean of its two sides. There are no hydrogen bonds between unlike species, so NH3 and H2O are hindered too much. In 5678 of our rev-vdW-DF2 calculations of a fragment or a saddle in a layer of another, made after this rule was chosen, the mean rise was 0.52 eV, and 0.80 eV by this rule, whose mean error was 0.50 eV (77% of the rises' mean size). 40% of those layers were of O, CO, Cl or F, and 75% on pure metals. A full layer can jam, since a step's products need their whole size in it, which can give a false lack of growth. Growth can be very sensitive to those sizes: making one residue 7% smaller cut one cycle's a hundredfold, and giving fragments that differ only in H their own sizes, in place of one, moved some onsets by over 200 K, in several functionals alike. The model also assumes that H crowds only H, that bare metal atoms crowd only each other, that a co-reactant's own O, N, halogen, Si, B, Al or Zn species crowd only each other (but for O beside a halide or oxide precursor), and that all the rest crowd each other. In DFT's layers those groups do crowd each other. The assumption stands in for a real layer's defects and for reactions on top of it, so the groups' amounts can add up to more than a real face holds. One further run has a single group."}, "checks_against_measurements": ["This model missed our pass mark against published processes (70% of each outcome right, and temperatures within 50 K, better than guessing their median and 75% in order). So did an earlier version, whose cases guided its changes. It ran at its own doses, on flat faces, and is fitted to no case, but wasn't built blind to any. Growth counted, self-limited or not, at any temperature that the paper tried, unless one foreign solid stayed favoured. The figures are rev-vdW-DF2's. Its new cases are too few for a pass. Of 6 processes that grew the metal, it grew it in 3, but all of those are just old cases with one more dose. In 6 that grew an oxide or a nitride, it grew no metal, but nothing else either. For 7 precursors, its temperatures of decomposition were a mean 219 K from the published ones (42% of the absolute temperature; +162 K with its sign), or 120 K (23%; +40 K) if their carbon can become graphite, against 85 K for guessing their median. Many of the published ones are only upper bounds, and one is disputed. On the old cases, which are no test of the changes, it grew the metal in 19 of the 24 that did (RPBE in 4, and rev-vdW-DF2 in 2 if every adsorbate crowds every other), and wrongly in 3 of the 11 that didn't. It was off by 78 K (16%; +58 K) in 18 lowest reported temperatures of growth, against 47 K for guessing, and by 267 K (50%; +255 K) in 8 of decomposition, or 126 K (24%; +37 K) with graphite, against 86 K. Temperatures outside 50 to 650 °C count as those ends, and without graphite 9 of the 15 precursors didn't decompose below 650 °C. Most of the processes that grew the metal burn the ligands of Ru, Rh or Ir, and none confirms the model's growth from a chloride, or of a silicide or an aluminide.", "The model also missed our pass mark on published processes for Co, Cu, Ni, Pt, W and four nitrides, with no silicide or aluminide among them. They were listed beforehand, but the model was then changed after runs on closely related cycles, and a few weren't calculated. In rev-vdW-DF2 it grew the metal in 13 of 15 that did (7 if every adsorbate crowds every other, and 4 in RPBE), though two of those were only a Cu precursor's own decomposition. The count stayed at 13 until more of nitrogen's steps were added, which made it 14, but that came after these results had been seen, so the gain is no test. It grew the metal in just 2 of 12 more that had been set aside as poorer tests. It grew a conducting nitride in 2 of 10 that did, and only from 450 °C. Of 28 that gave an oxide, another nitride or nothing, it wrongly grew the conductor in 11 (4 with that crowding), and nothing in 14. With O₂ or O₃ as the only co-reactant, all 12 processes of Co, Cu, Ni and W really gave oxides, but it gave the metal in 7. It was off by a mean 122 K (23% of the absolute temperature; +89 K with its sign) in 11 lowest reported temperatures of growth, most of all on the nitrides, against 79 K for guessing their median. In 11 temperatures of decomposition, many only bounds and none on Cu or Ni, it was off by 264 K (51%; +264 K), or 135 K (26%; +84 K) with graphite, against 66 K. Those figures count as 650 °C the 2 that didn't grow below that, and the 7 that didn't decompose (1 with graphite).", "Against the tabulated enthalpies of 26 whole reactions of 12 precursors (halides, carbonyls and RuO₄), for each molecule of precursor, the mean absolute error was 1.57 eV (47% of the mean size) in rev-vdW-DF2, 1.59 (47%) in r²SCAN+rVV10, 1.94 (57%) in optB88-vdW and 1.76 (52%) in RPBE. Every one was too far uphill in every method, so the methods' spread doesn't show this error. VASP repeated three of them in all but RPBE, and was a further 0.05 to 0.36 eV uphill (2% to 13% of the error). In rev-vdW-DF2, 93 differences between them of over 0.3 eV (5.1 on average) were 15% off, and 95% had the right sign. So rev-vdW-DF2 missed our pass mark (0.5 eV and 15%). For 3 that burn two precursors' ligands, the mean absolute error was 5.53 eV (8.9% of the mean size) in rev-vdW-DF2, 4.46 (7.1%) in r²SCAN+rVV10, 5.67 (9.1%) in optB88-vdW and 4.88 (7.8%) in RPBE. So rev-vdW-DF2 missed our pass mark (the same).", "Against 15 barriers of small molecules on Ru, Rh, Ir and NiAl, derived from measurements (three are those of functionals that match molecular beams, one of them RPBE), the mean absolute error was 0.41 eV (46% of the mean size) in rev-vdW-DF2, 0.50 (55%) in r²SCAN+rVV10, 0.35 (39%) in optB88-vdW and 0.16 (18%) in RPBE. On average rev-vdW-DF2 put the 7 from the gas 0.56 eV (77%) too low, the 5 splittings on the surface 0.29 eV (31%) too low and the 3 recombinations 0.28 eV (22%) too high. In rev-vdW-DF2, 29 differences between them of over 0.2 eV (0.87 on average) were 58% off, and 86% had the right sign. So rev-vdW-DF2 missed our pass mark (0.2 eV and 25%, with differences under 50% off and 85% right in sign). RPBE met it. Trends between faces are barely tested. No measured case had a halogen, a precursor or a large ligand, or was on Mo or a silicide.", "Against 9 binding energies of H, O and small molecules on Ru, Rh and Ir, derived from measurements, the mean absolute error was 0.33 eV (29% of the mean size) in rev-vdW-DF2, 0.49 (43%) in r²SCAN+rVV10, 0.33 (29%) in optB88-vdW and 0.29 (25%) in RPBE. In rev-vdW-DF2, all of them were too strong. RPBE's error is mostly that of NH₃ and two alkanes, which it binds too weakly or not at all. In rev-vdW-DF2, 7 differences between them of over 0.2 eV (0.61 on average) were 25% off, and 100% had the right sign. So rev-vdW-DF2 missed our pass mark (0.2 eV and 25%, with differences under 50% off and 85% right in sign). Trends between faces are barely tested. No measured case had a halogen, a precursor or a large ligand, or was on Mo or a compound."], "this_network": {"fragments": 25, "steps": {"with a saddle": 29, "with no saddle on their lowest proposed path": 2, "with an estimated top": 2, "dropped, since a fragment of theirs falls apart by itself": 1}, "layers": 7}, "how_steps_are_given": "Each functional's list is the reaction energy and the barrier (electronic, in eV), and log10 of the rate constant per second at 200, 300 and 400 °C. All are for the bare face, and count from reactants that lie apart, so crowding changes them. A rate is the constant times each reactant's coverage, and a landing's is for one site at its dose's pressure. The bonds and the prefactor are rev-vdW-DF2's, and the prefactor goes with the electronic barrier at 300 °C. The lists of fastest steps rank only scissions, chosen transfers and desorption, and not additions or most other reverse steps, which may be faster.", "cycle": {"simulation": "rev-vdW-DF2's at 400 °C", "outcome": "self-limited growth, off the film's composition", "its last cycle's balance for each Ti atom, to two figures, without traces but with side reactions, which an endless supply of gas can make huge": "8.3 TiCl4(g) + 7.8 SiH4(g) → TiSi2(s) + 7.3 TiCl3(g) + 5.3 SiCl2(g) + 0.46 SiH3Cl(g) + 15 H2(g) + 0.11 HCl(g)", "route": "One closed route along that cycle's net flows, for one unit of TiSi2. Others run beside it, so its net reaction needn't be the balance.", "net": {"reaction": "TiCl4(g) + 4 SiH4(g) → TiSi2(s) + 2 SiCl2(g) + 8 H2(g)", "electronic energy, and free energy at 200, 300 and 400 °C with each gas at 1 bar, in eV": {"rev-vdW-DF2": [2.32, -0.75, -1.33, -1.92], "r²SCAN+rVV10": [3.18, 0.11, -0.47, -1.06], "optB88-vdW": [2.87, -0.21, -0.78, -1.37], "RPBE": [2.94, -0.14, -0.71, -1.3]}, "agreement": "The functionals agree on the sign at 300 °C, where they differ by up to 0.86 eV, or 105% of its mean size.", "by_other_methods": {"about": "Enthalpy at 298 K, partly from measurement. The gases and the solid's free atoms are in each method, in Gaussians, with rev-vdW-DF2's vibrations. The atoms condense by their elements' measured enthalpies of sublimation (CRC Handbook, 2000), and a compound forms from its elements in rev-vdW-DF2. It has no spin–orbit coupling, whose lowering of a heavy atom would put deposition further downhill. No rate or simulation uses it. Against the tabulated enthalpies of 12 reductions of gaseous halides and oxides by H₂, the mean absolute error was 0.46 eV (20% of the mean size) in ωB97M-V, 0.55 (23%) in ωB97M(2) and 0.35 (15%) in CCSD(T). So ωB97M-V missed our pass mark (0.5 eV and 15%). On the 26 reactions by which the slabs' methods were checked, the mean absolute error was 0.72 eV (21% of the mean size) in ωB97M-V, 0.85 (25%) in ωB97M(2) and 0.32 (9.4%) in CCSD(T). On the 3 that burn ligands, the mean absolute error was 1.68 eV (2.7% of the mean size) in ωB97M-V, 1.68 (2.7%) in ωB97M(2) and 0.32 (2.1%) in CCSD(T) (on the 1 that gave a value). No scored case had Rh or Ir.", "enthalpy_at_25_°C_eV": {"CCSD(T)": 1.89, "ωB97M-V": 1.37, "ωB97M(2)": 1.98}}}, "doses": [{"dose": "TiCl4", "sum": "TiCl4(g) + 3 Cl* + 2 Si* → TiCl3* + 2 SiCl2(g)", "steps": [{"step": "TiCl4(g) → TiCl4*", "rev-vdW-DF2": [-2.41, 0.0, 3.8, 3.7, 3.7], "r²SCAN+rVV10": [-2.46, 0.0, 3.8, 3.7, 3.7], "optB88-vdW": [-2.43, 0.0, 3.8, 3.7, 3.7], "RPBE": [-0.79, 0.0, 3.8, 3.7, 3.7]}, {"step": "TiCl4* → TiCl3* + Cl*", "rev-vdW-DF2": [-0.14, 0.29, 9.7, 10.2, 10.6], "r²SCAN+rVV10": [-0.16, 0.28, 9.7, 10.2, 10.6], "optB88-vdW": [-0.16, 0.26, 9.9, 10.4, 10.8], "RPBE": [-0.27, 0.31, 9.4, 10.0, 10.4], "bonds_at_the_saddle": "Ti–Cl 2.88 Å", "log10_prefactor": 12.7}, {"step": "Cl* + Si* → SiCl*", "times": "2", "rev-vdW-DF2": [0.25, 0.37, 8.4, 9.1, 9.6], "r²SCAN+rVV10": [0.33, 0.5, 7.1, 8.0, 8.7], "optB88-vdW": [0.25, 0.39, 8.2, 9.0, 9.5], "RPBE": [0.32, 0.49, 7.2, 8.1, 8.7], "bonds_at_the_saddle": "Si–Cl 2.63 Å", "log10_prefactor": 12.4}, {"step": "SiCl* + Cl* → SiCl2*", "times": "2", "rev-vdW-DF2": [0.0, 0.14, 11.1, 11.4, 11.6], "r²SCAN+rVV10": [-0.02, 0.21, 10.4, 10.8, 11.1], "optB88-vdW": [0.06, 0.17, 10.8, 11.2, 11.4], "RPBE": [0.08, 0.26, 9.9, 10.4, 10.7], "bonds_at_the_saddle": "Cl–Si 2.88 Å", "log10_prefactor": 12.7}, {"step": "SiCl2* → SiCl2(g)", "times": "2", "rev-vdW-DF2": [2.48, 2.48, -8.4, -4.0, -1.0], "r²SCAN+rVV10": [2.62, 2.62, -10.0, -5.3, -2.1], "optB88-vdW": [2.42, 2.42, -7.8, -3.5, -0.5], "RPBE": [1.47, 1.47, 2.3, 4.8, 6.5], "log10_prefactor": 17.7}]}, {"dose": "SiH4", "sum": "TiCl3* + 4 SiH4(g) → TiSi2(s) + 8 H2(g) + 3 Cl* + 2 Si*", "steps": [{"step": "TiCl3* → TiCl2* + Cl*", "rev-vdW-DF2": [0.43, 0.63, 6.1, 7.2, 8.0], "r²SCAN+rVV10": [0.5, 0.67, 5.7, 6.9, 7.8], "optB88-vdW": [0.41, 0.64, 6.0, 7.1, 8.0], "RPBE": [0.28, 0.68, 5.5, 6.8, 7.7], "bonds_at_the_saddle": "Ti–Cl 3.09 Å", "log10_prefactor": 12.8}, {"step": "TiCl2* → TiCl* + Cl*", "rev-vdW-DF2": [1.13, 1.14, 1.1, 3.2, 4.7], "r²SCAN+rVV10": [1.03, 1.03, 2.6, 4.4, 5.7], "optB88-vdW": [1.09, 1.09, 1.9, 3.9, 5.3], "RPBE": [1.02, 1.04, 2.2, 4.1, 5.5], "bonds_at_the_saddle": "Ti–Cl 3.78 Å", "log10_prefactor": 13.2}, {"step": "SiH4(g) → SiH4*", "times": "4", "rev-vdW-DF2": [-1.13, 0.0, 5.2, 5.1, 5.1], "r²SCAN+rVV10": [-1.2, 0.0, 5.2, 5.1, 5.1], "optB88-vdW": [-1.04, 0.0, 5.2, 5.1, 5.1], "RPBE": [-0.48, 0.0, 5.2, 5.1, 5.1]}, {"step": "TiCl* → Ti* + Cl*", "rev-vdW-DF2": [1.06, 1.06, 2.1, 4.2, 5.6], "r²SCAN+rVV10": [1.16, 1.16, 1.0, 3.2, 4.8], "optB88-vdW": [1.04, 1.04, 2.3, 4.3, 5.7], "RPBE": [1.05, 1.05, 2.1, 4.2, 5.6], "bonds_at_the_saddle": "Ti–Cl 3.73 Å", "log10_prefactor": 13.4}, {"step": "SiH4* → SiH3* + H*", "times": "4", "rev-vdW-DF2": [-0.07, 0.27, 11.2, 11.6, 11.9], "r²SCAN+rVV10": [-0.09, 0.32, 10.7, 11.2, 11.5], "optB88-vdW": [-0.02, 0.3, 10.9, 11.4, 11.7], "RPBE": [0.03, 0.3, 11.0, 11.4, 11.7], "bonds_at_the_saddle": "Si–H 2.15 Å", "log10_prefactor": 14.0}, {"step": "SiH3* → SiH2* + H*", "times": "4", "rev-vdW-DF2": [0.07, 0.23, 11.3, 11.6, 11.9], "r²SCAN+rVV10": [0.11, 0.27, 10.8, 11.2, 11.6], "optB88-vdW": [0.09, 0.26, 10.9, 11.3, 11.6], "RPBE": [0.13, 0.25, 11.0, 11.4, 11.7], "bonds_at_the_saddle": "Si–H 1.98 Å", "log10_prefactor": 13.6}, {"step": "SiH2* → SiH* + H*", "times": "4", "rev-vdW-DF2": [0.24, 0.61, 7.6, 8.7, 9.4], "r²SCAN+rVV10": [0.31, 0.66, 7.2, 8.3, 9.1], "optB88-vdW": [0.26, 0.64, 7.3, 8.4, 9.2], "RPBE": [0.34, 0.63, 7.5, 8.6, 9.3], "bonds_at_the_saddle": "Si–H 2.12 Å", "log10_prefactor": 14.1}, {"step": "SiH* → Si* + H*", "times": "4", "rev-vdW-DF2": [-0.08, 0.28, 10.8, 11.2, 11.5], "r²SCAN+rVV10": [-0.12, 0.32, 10.4, 10.9, 11.3], "optB88-vdW": [-0.01, 0.36, 9.9, 10.5, 10.9], "RPBE": [-0.06, 0.32, 10.3, 10.8, 11.2], "bonds_at_the_saddle": "Si–H 2.03 Å", "log10_prefactor": 13.7}, {"step": "2 H* → H2*", "times": "8", "rev-vdW-DF2": [0.11, 0.74, 6.3, 7.6, 8.5], "r²SCAN+rVV10": [0.14, 0.79, 5.8, 7.2, 8.2], "optB88-vdW": [0.07, 0.74, 6.3, 7.6, 8.6], "RPBE": [-0.01, 0.69, 6.8, 8.0, 8.9], "bonds_at_the_saddle": "H–H 1.36 Å", "log10_prefactor": 14.1}, {"step": "H2* → H2(g)", "times": "8", "rev-vdW-DF2": [0.38, 0.38, 11.3, 11.9, 12.2], "r²SCAN+rVV10": [0.42, 0.42, 10.9, 11.5, 12.0], "optB88-vdW": [0.36, 0.36, 11.6, 12.1, 12.4], "RPBE": [0.17, 0.17, 13.0, 13.1, 13.1], "log10_prefactor": 15.2}, {"step": "Ti* → Ti(s)", "reaction_energy_eV": {"rev-vdW-DF2": -1.12, "r²SCAN+rVV10": -0.99, "optB88-vdW": -1.12, "RPBE": -1.08}}, {"step": "1/2 Ti(s) + Si* → 1/2 TiSi2(s)", "times": "2", "reaction_energy_eV": {"rev-vdW-DF2": -1.04, "r²SCAN+rVV10": -1.15, "optB88-vdW": -0.98, "RPBE": -1.05}}]}]}, "competing_reactions": {"fastest_steps_of_each_reactant_and_ligand": {"TiCl4*": [{"step": "TiCl4* → TiCl3* + Cl*", "values": "as above"}, {"step": "TiCl4* + SiH3* → TiCl3* + SiH3Cl*", "rev-vdW-DF2": [0.07, 4.0, 5.6, 6.7], "r²SCAN+rVV10": [0.08, 0.89, 3.6, 5.3, 6.4], "optB88-vdW": [0.11, 0.86, 3.9, 5.5, 6.6], "RPBE": [0.02, 0.81, 4.5, 6.0, 7.0], "bonds_at_the_saddle": "Ti–Cl 2.37 Å, Cl–Si 2.83 Å", "log10_prefactor": 13.1}, {"step": "TiCl4* + Si* → TiCl3* + SiCl*", "rev-vdW-DF2": [0.11, 0.86, 3.3, 4.9, 6.0], "r²SCAN+rVV10": [0.18, 0.91, 2.7, 4.4, 5.6], "optB88-vdW": [0.09, 0.88, 3.1, 4.7, 5.8], "RPBE": [0.05, 0.91, 2.7, 4.4, 5.6], "bonds_at_the_saddle": "Ti–Cl 3.02 Å, Cl–Si 2.20 Å", "log10_prefactor": 12.4}, {"step": "TiCl4* → TiCl4(g)", "rev-vdW-DF2": [2.41, 2.41, -7.5, -3.2, -0.2], "r²SCAN+rVV10": [2.46, 2.46, -8.0, -3.6, -0.6], "optB88-vdW": [2.43, 2.43, -7.7, -3.4, -0.4], "RPBE": [0.79, 0.79, 9.8, 11.0, 11.9], "log10_prefactor": 18.0}], "SiH4*": [{"step": "SiH4* → SiH3* + H*", "values": "as above"}, {"step": "SiH4* → SiH4(g)", "rev-vdW-DF2": [1.13, 1.13, 4.7, 6.7, 8.1], "r²SCAN+rVV10": [1.2, 1.2, 4.1, 6.2, 7.6], "optB88-vdW": [1.04, 1.04, 5.8, 7.6, 8.8], "RPBE": [0.48, 0.48, 11.7, 12.5, 13.0], "log10_prefactor": 16.7}, {"step": "SiH4* + Cl* → SiH3* + HCl*", "note": "Its top isn't a converged saddle, but is held where a learned potential's was.", "rev-vdW-DF2": [1.17, 0.2, 2.7, 4.5], "r²SCAN+rVV10": [1.17, 1.4, -0.5, 2.2, 4.1], "optB88-vdW": [1.27, 1.39, -0.3, 2.3, 4.2], "RPBE": [1.15, 1.3, 0.6, 3.1, 4.8], "log10_prefactor": 14.5}]}, "the_precursor_alone": {"about": "One dose and purge of the precursor on the clean face at 400 °C, in rev-vdW-DF2's simulation.", "gases_given_off_less_taken_up_per_nm2": {"TiCl4(g)": -1.2, "TiCl3(g)": 0.57, "SiCl2(g)": 0.0055}, "left_on_each_nm2": {"Cl*": 1.1, "TiCl3*": 0.58, "Si*": 0.32}, "one_of_its_routes": "TiCl4(g) → TiCl3(g) + Cl*", "steps": [{"step": "TiCl4(g) → TiCl4*", "values": "as above"}, {"step": "TiCl4* → TiCl3* + Cl*", "values": "as above"}, {"step": "TiCl3* → TiCl3(g)", "rev-vdW-DF2": [3.21, 3.21, -15.2, -9.4, -5.4], "r²SCAN+rVV10": [3.13, 3.13, -14.3, -8.7, -4.8], "optB88-vdW": [3.17, 3.17, -14.8, -9.1, -5.1], "RPBE": [1.78, 1.78, 0.1, 3.2, 5.3], "log10_prefactor": 18.8}]}, "by_thermodynamics": {"about": "Each reactant's most favourable overall reaction by itself or with the film, whatever its rate, among the calculated solids and this network's gases, by rev-vdW-DF2's free energy at 300 °C.", "TiCl4": "none", "SiH4": {"reaction": "TiSi(s) + SiH4(g) → TiSi2(s) + 2 H2(g)", "electronic energy, and free energy at 200, 300 and 400 °C with each gas at 1 bar, in eV": {"rev-vdW-DF2": [-0.32, -0.86, -0.96, -1.06], "r²SCAN+rVV10": [-0.2, -0.74, -0.84, -0.94], "optB88-vdW": [-0.1, -0.64, -0.74, -0.84], "RPBE": [-0.08, -0.61, -0.71, -0.82]}, "agreement": "The functionals agree on the sign at 300 °C, where they differ by up to 0.25 eV, or 31% of its mean size."}}, "decomposition_in_the_gas": {"method": "Single points in Gaussian bases in our DFT code, on PBE0-D3(BJ) structures, for the single steps that a search with the learned potential OrbMol-v2 found likeliest. Saddles have transition-state theory's rates, and bonds that break without one a ceiling, from rejoining at every collision. The rates are for 10 Pa of the vapour in 100 Pa of N2, and are forward ones alone, so less is lost where the products rejoin. Surfaces, chains and routes of several steps aren't counted, and can be far faster. Against 5 measured rates of silanes' and aluminium alkyls' eliminations at high pressure, the rates were off by a mean factor of 18.1 in ωB97M-V, 19.8 in PBE0-D3(BJ) and 86.0 in r²SCAN-D4. As free-energy barriers, in ωB97M-V, 8 differences between them of over 0.2 eV (0.68 on average) were 29% off, and 100% had the right sign. So ωB97M-V missed our pass mark (tenfold, with differences under 50% off and 85% right in sign). No transition metal's rate was checked, nor the slowing at low pressure. These rates aren't in the simulation.", "TiCl4": {"fastest_at_400_°C": "TiCl4 → TiCl3 + Cl", "log10 of a ceiling on the calculated channels' forward rate per second at 200, 300 and 400 °C": {"ωB97M-V": [-22.1, -15.8, -11.4], "PBE0-D3(BJ)": [-23.9, -17.2, -12.6], "r²SCAN-D4": [-27.6, -20.2, -15.1], "ωB97M(2)": [-24.8, -17.9, -13.2], "CCSD(T)": [-24.4, -17.6, -13.0]}}, "SiH4": {"fastest_at_400_°C": "SiH4 → SiH2 + H2", "doubts": ["This molecule is one of the check's. At 837 °C and high pressure, ωB97M-V's rate for single molecules is 7.4 times too slow."], "log10 of the calculated channels' forward rate per second at 200, 300 and 400 °C": {"ωB97M-V": [-13.9, -9.4, -6.3], "PBE0-D3(BJ)": [-14.8, -10.2, -6.9], "r²SCAN-D4": [-15.2, -10.5, -7.2], "ωB97M(2)": [-14.9, -10.2, -7.0], "CCSD(T)": [-14.4, -9.8, -6.7]}}}}, "simulated_growth": {"about": "Simulated every 25 °C. Growth is the metal's atoms a nm² in the last cycle, and counts from 0.15. It's unlimited, as in chemical vapour deposition, if it's over 30 or if a dose of the precursor by itself still deposits over a quarter as much after 200 to 1,900 s of it, on the shared steps, which lack any traps or routes that this cycle's add. That deposit may then still be changing, by tenfold or more. What one reactant deposits otherwise is named at about that share, and etching is a net loss of the metal. Such rates assume an endless supply of gas. Self-limited growth needn't be saturated, since the cycle may clear the residues that stop a reactant by itself. A window is where growth is self-limited, the metal's share of the deposit is within 9 at.% of the film's, the precursor doesn't go on depositing with its residues, and no foreign solid is named. One is named only if it's favoured at the end of every dose (in unlimited growth, of the precursor's), among the elements and the incomplete set of compounds, nearly all binary, that were calculated. The face also has to hold over one atom a nm² of each of its foreign elements, even if only in whole ligands, so a solid may be favoured within a window too. Of several, the one that gains most for each of its atoms is named, though another may be more stable. All four functionals put every checked deposition from a halide, a carbonyl or RuO4 too far uphill, by about half of its enthalpy's mean size, so a lack of growth, or etching, may be false even where they agree.", "rev-vdW-DF2": {"outcomes": {"50 to 375 °C": "no growth of TiSi", "400 to 450 °C": "self-limited growth, off the film's composition", "475 to 500 °C": "no growth of TiSi", "525 to 650 °C": "etching; a dose converts or removes nearly all of the main solid within reach, so the amounts may depend on that assumed depth"}, "°C": [100, 150, 200, 250, 300, 350, 400], "Ti in a cycle": [0, 0, 0, 0, 0, 0.022, 0.17], "Si in a cycle": [0, 0, 0, 0, 0, 0.044, 0.33], "Ti from the precursor alone": [0, 0, 0, 0, 0, 0, -0.051], "at_375_°C_where_the_cycles_give_no_growth": {"left_on_each_nm2": {"Si*": 15, "TiCl3*": 1.8, "Cl*": 0.14, "TiCl2*": 0.073}, "most_limiting_step": "TiCl4* → TiCl4(g), in the dose and purge of SiH4. Its barrier on the bare face is 2.41 eV. Made ten times faster both ways, it raises the growth a few cycles later from 0.076 to 0.18, the most of 19 tried that pile up no residue. Over the last 20 of 200 more cycles the mean growth is 0.18 with that haste, and 0.076 without."}}, "r²SCAN+rVV10": {"outcomes": {"50 to 500 °C": "no growth of TiSi", "525 to 650 °C": "etching; a dose converts or removes nearly all of the main solid within reach, so the amounts may depend on that assumed depth"}, "°C": [100, 150, 200, 250, 300, 350, 400], "Ti in a cycle": [0, 0, 0, 0, 0, 0, 0], "Si in a cycle": [0, 0, 0, 0, 0, 0, 0], "Ti from the precursor alone": [0, 0, 0, 0, 0, -0.025, "etches all within reach"], "at_400_°C_where_the_cycles_give_no_growth": {"left_on_each_nm2": {"Si*": 15, "Cl*": 1.6, "TiCl3*": 0.078}, "most_limiting_step": "SiH3* + Cl* → SiH3Cl*, in the dose and purge of SiH4. Its barrier on the bare face is 0.30 eV. Made ten times faster both ways, it raises the growth a few cycles later from 0.00021 to 0.0029, the most of 18 tried that pile up no residue. Over the last 20 of 200 more cycles the mean growth is 0.0029 with that haste, and 0.00021 without."}}, "optB88-vdW": {"outcomes": {"50 to 375 °C": "no growth of TiSi", "400 to 425 °C": "self-limited growth, off the film's composition", "450 °C": "self-limited growth, off the film's composition; a dose converts or removes nearly all of the main solid within reach, so the amounts may depend on that assumed depth", "475 °C": "no growth of TiSi; a dose converts or removes nearly all of the main solid within reach, so the amounts may depend on that assumed depth", "500 to 650 °C": "etching; a dose converts or removes nearly all of the main solid within reach, so the amounts may depend on that assumed depth"}, "°C": [100, 150, 200, 250, 300, 350, 400], "Ti in a cycle": [0, 0, 0, 0, 0, 0, 0.23], "Si in a cycle": [0, 0, 0, 0, 0, 0.0094, 0.46], "Ti from the precursor alone": [0, 0, 0, 0, 0, -0.0076, -0.082], "at_375_°C_where_the_cycles_give_no_growth": {"left_on_each_nm2": {"Si*": 14, "TiCl3*": 1.6, "Cl*": 0.32}, "most_limiting_step": "TiCl* → Ti* + Cl*, in the dose and purge of SiH4. Its barrier on the bare face is 1.04 eV. Made ten times faster both ways, it raises the growth a few cycles later from 0.052 to 0.17, the most of 18 tried that pile up no residue. Over the last 20 of 200 more cycles the mean growth is 0.17 with that haste, and 0.052 without. It makes a bare adatom, which real growth may not need."}}, "RPBE": {"outcomes": {"50 to 375 °C": "no growth of TiSi", "400 °C": "no growth of TiSi; a dose converts or removes nearly all of the main solid within reach, so the amounts may depend on that assumed depth", "425 to 650 °C": "etching; a dose converts or removes nearly all of the main solid within reach, so the amounts may depend on that assumed depth"}, "°C": [100, 150, 200, 250, 300, 350, 400], "Ti in a cycle": [0, 0, 0, 0, 0, 0, 0], "Si in a cycle": [0, 0, 0, 0, 0, 0, 0], "Ti from the precursor alone": [0, 0, 0, 0, -0.013, "etches all within reach", "etches all within reach"], "at_400_°C_where_the_cycles_give_no_growth": {"left_on_each_nm2": {"Si*": 14, "Cl*": 0.088}}}, "rev-vdW-DF2, if every adsorbate crowds every other": {"50 to 525 °C": "no growth of TiSi", "550 to 650 °C": "etching; a dose converts or removes nearly all of the main solid within reach, so the amounts may depend on that assumed depth"}, "rev-vdW-DF2, if a metal atom can join or leave the film with one halogen, as at a kink": {"50 to 250 °C": "no growth of TiSi", "275 to 425 °C": "self-limited growth, off the film's composition", "450 °C": "no growth of TiSi", "475 to 500 °C": "etching", "525 to 650 °C": "etching; a dose converts or removes nearly all of the main solid within reach, so the amounts may depend on that assumed depth"}}, "one_simulated_cycle": {"about": "Cycle 8 of rev-vdW-DF2's simulation at 400 °C, on each nm². Only the largest amounts are given.", "doses": [{"dose": "TiCl4", "gases_given_off_less_taken_up": {"TiCl4(g)": -1.6, "TiCl3(g)": 1.2, "SiCl2(g)": 0.88}, "left_after_its_purge": {"Si*": 14, "TiCl3*": 1.4, "Cl*": 0.31, "TiCl2*": 0.05}, "change_in_solids": {"TiSi2(s)": -0.29, "TiSi(s)": 0.22}}, {"dose": "SiH4", "gases_given_off_less_taken_up": {"H2(g)": 2.5, "SiH4(g)": -1.3, "TiCl4(g)": 0.21, "SiH3Cl(g)": 0.075, "HCl(g)": 0.018}, "left_after_its_purge": {"Si*": 15, "TiCl3*": 1.0, "Cl*": 0.41}, "change_in_solids": {"TiSi2(s)": 0.45, "TiSi(s)": -0.22}}]}, "simulated_window_up_to_400_°C": {"rev-vdW-DF2": "none", "r²SCAN+rVV10": "none", "optB88-vdW": "none", "RPBE": "none", "agreement": "No functional has one.", "rev-vdW-DF2, if every adsorbate crowds every other": "none", "rev-vdW-DF2, if a metal atom can join or leave the film with one halogen, as at a kink": "none", "self-limited growth, without the window's other conditions": {"rev-vdW-DF2": "400 °C", "r²SCAN+rVV10": "none", "optB88-vdW": "400 °C", "RPBE": "none"}}}